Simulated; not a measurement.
{"formula": "C14H10Li2O6", "space_group": "P2_1/c", "property": "band gap", "method": {"name": "HSE06, without phonons or spin–orbit coupling, but for the values that name the coupling", "program": "dft", "known_error": "In our tests on 150 semiconductors to which it gave 1 to 4 eV, HSE06 missed the measured gap by 0.3 eV on average, and was up to about 1 eV too narrow in ionic ones."}, "notes": ["HSE06's band edges were sought on its k-mesh, at points where the ground state's bands lie at or near their edges, and where its own levels pointed to a narrower gap. So a place that symmetry doesn't fix is usually taken from those bands, and is only rough.", "Coordinates of k are in the reciprocal axes of the conventional cell."], "structure": {"cell": {"a": 8.031, "b": 5.059, "c": 14.655, "beta": 95.41}, "sites": [["Li", "4e", 0.007, 0.0421, 0.091], ["H", "4e", 0.0126, 0.1022, 0.3369], ["H", "4e", 0.0761, 0.7283, 0.7433], ["H", "4e", 0.2297, 0.0767, 0.5972], ["H", "4e", 0.2855, 0.1697, 0.288], ["H", "4e", 0.4071, 0.7208, 0.1974], ["C", "4e", 0.2838, 0.6663, 0.8779], ["C", "4e", 0.3206, 0.0295, 0.9959], ["C", "4e", 0.3635, 0.1069, 0.6053], ["C", "4e", 0.3644, 0.0362, 0.331], ["C", "4e", 0.3886, 0.6625, 0.4372], ["C", "4e", 0.4351, 0.1953, 0.0567], ["C", "4e", 0.4647, 0.5639, 0.161], ["O", "4e", 0.0537, 0.7365, 0.6767], ["O", "4e", 0.1226, 0.6878, 0.8645], ["O", "4e", 0.1663, 0.0596, 0.9991]], "relaxed_in": "r²SCAN+rVV10", "starting_structure": "a measured one from the Crystallography Open Database"}, "values": {"band_gap_eV": 1.79, "gap_type": "indirect", "valence_top_at": "near k = (0.45, 0.22, −0.02)", "conduction_bottom_at": "zone-boundary point k = (0.5, 0, 0)", "least_direct_gap_eV": 1.9, "least_direct_gap_at": "near k = (0.5, 0.06, 0)", "band_gap_with_spin_orbit_eV": 1.79}, "ground_state": {"method": "r²SCAN+rVV10", "program": "dft", "energy_above_hull_meV_per_atom": 166, "band_gap_eV": 1.23, "magnetic_order": "none"}, "notes_on_the_results": {"notes": ["At their nearest, the two edges' k-points lie 0.28 Å⁻¹ apart.", "Spin–orbit coupling doesn't change the gap in r²SCAN on this structure, and so is taken not to change HSE06's."]}, "run_times": {"this_property": ["HSE06 single point with band energies (64 atoms, 30 k-points, bands at 9 k-points): 69 s on 32 vCPUs (AMD EPYC).", "r²SCAN single point, 2 runs (64 atoms): 9 s (18 k-points) and 17 s (72 k-points) on 16 vCPUs (AMD EPYC).", "r²SCAN single point with band energies, 3 runs (64 atoms, 18 k-points): from 17 s (bands at 47 k-points) to 19 s (bands at 44 k-points) on 16 vCPUs (AMD EPYC), summing to 54 s.", "r²SCAN+SOC single point with band energies (64 atoms, 18 k-points, with a search for the band edges over many further k-points): 33 s on 16 vCPUs (AMD EPYC).", "Together these used 67 vCPU-minutes.", "Of these, the runs added for a study of the band edges with spin–orbit coupling (methods run: r²SCAN, r²SCAN+SOC) used 30 vCPU-minutes.", "A calculation may also rest on runs that weren't added for it."]}}